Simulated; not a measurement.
{"formula": "TiPdGe", "space_group": "P-62m", "property": "optical response and colour of a metal", "method": {"name": "r²SCAN", "program": "dft", "known_error": "In our tests on 21 metals, its reflectance near 633 nm missed the measured one by 4 percentage points in the median, but by 19 to 28 in copper, TiN and AuAl₂, and in an earlier test by 38 in VN."}, "notes": ["The spectrum is that of independent particles, without local fields or spin–orbit coupling. The free electrons' damping isn't calculated, but taken as 0.1 eV. The transitions between bands are smeared by 0.1 eV, and their lifetimes, which would smooth peaks and dips, are left out.", "A reflectance is a flat surface's at normal incidence, and the colour is that of its mirror reflection in daylight. They and ε are means over polarisations. The film is free-standing and has that mean ε, and the sunlight is AM1.5G. The sphere is far smaller than the wavelength, and a value for a range is a mean over photon energy. The dip is the lowest clear local minimum from 390 to 750 nm, and its place is only rough.", "The lowest plasmon is taken as the first energy at which ε₁ rises through zero with an ε₂ under 2, or under 5 if that zero is sharp. The strongest peak of energy loss can lie far higher. Over 8 eV ε₁ often grazes zero, so the plasmon can be many eV wide, and another zero could have counted. Its energy hasn't been tested against measurement.", "The remaining notes are on the crystal's structure and ground state.", "A real form can lie above another if it is made at high pressure or temperature. DFT can also misrank two forms, as r²SCAN puts rutile above anatase, and hcp Co above bcc."], "caution": "The crystal's structure or ground state is in some doubt; see the notes after the results.", "structure": {"cell": {"a": 6.595, "c": 3.714}, "sites": [["Ti", "3f", 0.4118, 0, 0], ["Pd", "3g", 0.7404, 0, 0.5], ["Ge", "1a", 0, 0, 0], ["Ge", "2d", "1/3", "2/3", 0.5]], "relaxed_in": "r²SCAN", "starting_structure": "a measured one from the Crystallography Open Database"}, "values": {"unscreened_plasma_energy_of_free_electrons_eV": 1.55, "least_unscreened_plasma_energy_over_polarisations_eV": 1.31, "polarisation_of_plasmon_and_onset": "along c", "lowest_plasmon_eV": 17.71, "interband_onset_eV": null, "reflectance_percent": {"450 nm": 47, "550 nm": 51, "633 nm": 49, "650 nm": 51}, "permittivity_at_633_nm": {"ε1": 3.1, "ε2": 18}, "dip_in_reflectance": {"wavelength_nm": 610, "reflectance_percent": 48}, "interband_ε2": {"0.5 eV": 66, "0.75 eV": 44, "1 eV": 31, "1.25 eV": 29, "1.5 eV": 31, "2 eV": 17, "3 eV": 13, "5 eV": 8.7}, "colour_CIELAB": {"L*": 76, "a*": -3, "b*": 2, "C*": 4}, "sunlight_absorbed_by_an_opaque_piece_percent": 46, "daylight_through_a_10_nm_film_percent": 23, "width_of_hyperbolic_range_eV": 0.0, "absorption_of_a_small_sphere_in_water_um2_per_um3": {"400 to 700 nm": 14, "700 to 1350 nm": 4.2}, "mean_interband_ε2_from_800_to_2500_nm": 38}, "ground_state": {"method": "r²SCAN", "program": "dft", "energy_above_hull_meV_per_atom": 30, "magnetic_order": "none"}, "notes_on_the_results": {"notes": ["The free electrons' plasma energy is 1.55 eV (1.3 across c and 1.9 along c). The plasmon is given for light polarised along c, where the crystal conducts best. That polarisation's ε₁ first rises through zero at 0.15 eV, but with an ε₂ of 133 that is too damped to count as a plasmon. The lowest zero that is sharp, or has little loss, is the plasmon at 17.71 eV.", "For light polarised along c, the ε₂ of the transitions between bands is already over 1 at 0.3 eV, the lowest energy that is looked at, so no onset is given. A clear window, in which it stays under 1 just above the plasmon, is looked for only where the plasmon lies under 5 eV.", "The absorption of a small sphere of it in water has no strong, clear peak between 0.5 and 5 eV, but rises to 50 μm² per μm³ by 5 eV. The sphere's plasmon needs ε₁ near −3.5 and a small ε₂.", "From 2.46 eV to 3.10 eV, ε₁ is negative for one polarisation and positive for another, and that is the widest of several such stretches. But to count as hyperbolic it has to be larger in size than ε₂ in both, and no such range is 0.05 eV wide. Within that stretch it comes nearest at 2.72 eV, where ε is −2.0 + 16i across c and 2.8 + 10i along c.", "The remaining notes are on the crystal's structure and ground state.", "The crystal lies 30 meV per atom above another structure of this formula, one from the Materials Project in space group Pnma."]}, "run_times": {"this_property": ["r²SCAN single point with independent-particle optics (9 atoms, 588 k-points, 73 empty bands): 73 min on 4 vCPUs (AMD EPYC)."]}}